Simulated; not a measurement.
{"formula": "InSnBr3", "space_group": "R-3", "property": "relaxed structure and formation energy", "method": {"name": "r²SCAN+rVV10", "program": "our DFT code"}, "notes": ["The values with spin–orbit coupling rest on a further run, with no atom moved. All the others leave it out. In our tests on six compounds, our DFT code and VASP differed by 0.01 eV per atom on average in the coupling's effect on the formation energy.", "The hull is built from a list of measured and predicted phases of these elements, in the same method. Most of those were relaxed by a learned potential and then loosely by DFT, which in a few left the potential's cell as it was.", "The formation energy is relative to fcc In, grey Sn and solid Br₂.", "The gap of a halide in r²SCAN+rVV10 is typically 25 to 35% too narrow, by our tests."], "caution": "Some of these results are doubtful; see the notes after them.", "structure": {"cell": {"a": 8.446, "c": 16.679}, "sites": [["In", "6c", 0, 0, 0.1043], ["Sn", "6c", 0, 0, 0.3481], ["Br", "18f", 0.0147, 0.2659, 0.2457]], "relaxed_in": "r²SCAN+rVV10", "before_relaxation": {"source": "a calculated one from the Alexandria database", "space_group": "R-3", "cell": {"a": 8.025, "c": 21.683}, "sites": [["In", "6c", 0, 0, 0.1436], ["Sn", "6c", 0, 0, 0.3355], ["Br", "18f", 0.0203, 0.2945, 0.2553]]}}, "values": {"formation_energy_eV_per_atom": -0.758, "energy_above_hull_meV_per_atom": 48, "cohesive_energy_eV_per_atom": 2.87, "band_gap_eV": 2.5, "gap_is_direct": false, "least_direct_gap_eV": 2.68, "density_g_per_cm3": 4.58, "volume_Å3_per_atom": 34.34, "magnetic_order": "none", "formation_energy_with_spin_orbit_eV_per_atom": -0.747, "band_gap_with_spin_orbit_eV": 2.47, "least_direct_gap_with_spin_orbit_eV": 2.65, "dimensions_of_bonding": 3, "is_polar": false, "nearest_neighbours_Å": {"Sn–Br": 2.77, "In–Br": 3.22}, "neighbours": {"In": "6 Br (3 at 3.22 and 3 at 3.27 Å) and 1 In at 3.48 Å", "Sn": "6 Br (3 at 2.77 and 3 at 3.33 Å)", "Br": "2 Sn at 2.77 and 3.33 Å and 2 In at 3.22 and 3.27 Å"}, "lowest_mixture_of_other_formulas": [{"formula": "InBr3", "space_group": "C2/m", "share_of_atoms": 0.8, "formation_energy_eV_per_atom": -1.007, "structure_is_from": "the Materials Project"}, {"formula": "Sn", "share_of_atoms": 0.2}], "energy_above_that_mixture_meV_per_atom": 48}, "notes_on_the_results": {"notes": ["DFT reaches this structure both by itself and after a learned potential has taken the relaxation's first steps. No distortion of lower symmetry was looked for, except any that an order of spins or orbitals brings, so the crystal may be unstable against one.", "The crystal's relaxation moved far from the starting structure.", "Through its 6 Br, In shares a face with 1 Sn, edges with 3 In, and corners with 9 Sn. Through its 6 Br, Sn shares a face with 1 In, edges with 3 Sn, and corners with 9 In.", "Another structure of this formula, one from the Materials Project in space group Fmm2, lies 22 meV per atom below the crystal. That structure has a formation energy of −0.780 eV per atom and 30.8 Å³ per atom, and is listed with 40 atoms in its primitive cell. On its own mesh of k-points, that structure's gap is 1.9 eV in r²SCAN+rVV10.", "No moments survive from a start with parallel spins.", "The band gap is indirect, from Γ to a point near k = (0.07, 0.58, 0.49). The least direct gap lies at a point near k = (0.06, 0.55, 0.46). Here k is in the reciprocal axes of the conventional cell."], "on_the_method": {"known_error": "On compounds with a large volume per atom in our tests, it missed measured formation enthalpies by 0.06 eV per atom and volumes by 1.7% on average. Its competing phases and elements may have used any of our builds. Put on one zero, their energies agreed within 0.13 meV per atom in nine of ten, but about one magnetic run in fifty ended in another state."}}, "run_times": {"relaxation_and_ground_state": ["The learned potential PET-MAD, first guess at the structure, which DFT may not use (10 atoms): 15 s on 4 vCPUs (AMD EPYC).", "Our DFT code, r²SCAN+rVV10 single point, 3 runs (10 atoms, 3×3×3 k-mesh): from 5 s to 11 s (spin-polarised) on 4 vCPUs, summing to 26 s.", "Our DFT code, r²SCAN+rVV10 relaxation, 3 runs (10 atoms): from 8 s (3×3×3 k-mesh, 5 steps) to 21 s (3×3×3 k-mesh, 9 steps) on 4 vCPUs (AMD EPYC), summing to 47 s.", "Our DFT code, r²SCAN+rVV10 relaxation (10 atoms, 5×5×5 k-mesh, 2 steps): 7 s on 16 vCPUs (AMD EPYC).", "Our DFT code, r²SCAN+rVV10 single point with band energies, 2 runs (10 atoms, 3×3×3 k-mesh): 6 s (bands at 45 k-points) and 8 s (bands at 47 k-points) on 16 vCPUs (AMD EPYC).", "Our DFT code, r²SCAN+rVV10 single point with band energies (10 atoms, 3×3×3 k-mesh, bands at 33 k-points): 14 s on 4 vCPUs (AMD EPYC).", "Our DFT code, r²SCAN+rVV10+SOC single point with band energies (10 atoms, 3×3×3 k-mesh, bands at 11 k-points): 8 s on 16 vCPUs (AMD EPYC).", "Together these used 15 vCPU-minutes."]}}